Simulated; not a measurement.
{"formula": "Hf9Ni11", "space_group": "I4/m", "property": "relaxed structure and formation energy", "method": {"name": "r²SCAN", "program": "dft", "known_error": "On alloys and other crystals with few anions or none in our tests, it missed measured formation enthalpies by 0.05 eV per atom and volumes by 1.5% on average. Its competing phases and elements may have used any of our builds. Put on one zero, their energies agreed within 0.13 meV per atom in nine of ten, but about one magnetic run in fifty ended in another state."}, "notes": ["A learned potential took the relaxation's first steps, and DFT finished it. No distortion of lower symmetry was looked for, except any that an order of spins or orbitals brings, so the crystal may be unstable against one.", "The values with spin–orbit coupling rest on a further run, with no atom moved. All the others leave it out.", "The hull is built from a list of measured and predicted phases of these elements, in the same method. Most of those were relaxed by a learned potential and then loosely by DFT, which in a few left the potential's cell as it was.", "In our tests the cohesive energies of 22 transition metals missed by 0.4 eV per atom on average, and a compound carries its elements' errors in proportion.", "The states at the Fermi level are averaged over about 0.1 eV.", "A label such as Hf1 counts that element's sites, in the structure's order.", "The formation energy is relative to hcp Hf and ferromagnetic fcc Ni.", "Our list of phases has no other structure of this formula, so none was compared."], "caution": "Some of these results are doubtful; see the notes after them.", "values": {"formation_energy_eV_per_atom": -0.424, "energy_above_hull_meV_per_atom": 76, "cohesive_energy_eV_per_atom": 5.85, "band_gap_eV": 0.0, "states_at_fermi_level_per_eV_per_atom": 0.5, "unenhanced_sommerfeld_coefficient_mJ_per_K2_per_mol_of_atoms": 1.17, "density_g_per_cm3": 12.17, "volume_Å3_per_atom": 15.36, "magnetic_order": "none", "formation_energy_with_spin_orbit_eV_per_atom": -0.434, "band_gap_with_spin_orbit_eV": 0.0, "states_at_fermi_level_with_spin_orbit_per_eV_per_atom": 0.48, "dimensions_of_bonding": 3, "is_polar": false, "nearest_neighbours_Å": {"Hf–Ni": 2.59}, "neighbours": {"Hf1": "10 Ni (8 at 2.80 and 2 at 3.19 Å) and 4 Hf at 3.17 Å", "Hf2": "8 Ni at 2.59 to 2.70 Å and 5 Hf at 3.10 to 3.24 Å", "Hf3": "9 Ni at 2.62 to 3.01 Å and 4 Hf (1 at 3.10, 1 at 3.22 and 2 at 3.24 Å)", "Ni1": "6 Hf (4 at 2.64 and 2 at 3.19 Å) and 8 Ni at 3.09 Å", "Ni2": "8 Hf (4 at 2.61 and 4 at 3.01 Å) and 6 Ni (4 at 2.97 and 2 at 3.19 Å)", "Ni3": "7 Hf at 2.59 to 2.80 Å and 4 Ni at 2.65 to 3.09 Å"}, "lowest_mixture_of_other_formulas": [{"formula": "HfNi", "space_group": "Cmcm", "share_of_atoms": 0.8, "formation_energy_eV_per_atom": -0.5, "structure_is_from": "the Materials Project"}, {"formula": "HfNi3", "space_group": "R-3m", "share_of_atoms": 0.2, "formation_energy_eV_per_atom": -0.498, "structure_is_from": "the Materials Project"}], "energy_above_that_mixture_meV_per_atom": 76}, "structure": {"cell": {"a": 9.81, "c": 6.383}, "sites": [["Hf", "2a", 0, 0, 0], ["Hf", "8h", 0.0919, 0.3102, 0], ["Hf", "8h", 0.245, 0.5862, 0], ["Ni", "2b", 0, 0, 0.5], ["Ni", "4d", 0, 0.5, 0.25], ["Ni", "16i", 0.1169, 0.7774, 0.208]], "relaxed_in": "r²SCAN", "before_relaxation": {"source": "a calculated one from the Materials Project", "space_group": "I4/m", "cell": {"a": 9.904, "c": 6.379}, "sites": [["Hf", "2a", 0, 0, 0], ["Hf", "8h", 0.0926, 0.3093, 0], ["Hf", "8h", 0.2438, 0.5876, 0], ["Ni", "2b", 0, 0, 0.5], ["Ni", "4d", 0, 0.5, 0.25], ["Ni", "16i", 0.1154, 0.779, 0.2099]]}}, "notes_on_the_results": {"notes": ["In a separate calculation of its elastic constants at 0 K, a strain lowered the structure's energy, so it came out mechanically unstable. These values are for it undistorted.", "The relaxed crystal is itself among the listed phases, one from the Materials Project, and the Materials Project or the COD lists a sample in its space group.", "No lower state came from starting with parallel or opposed spins."]}, "run_times": {"relaxation_and_ground_state": ["r²SCAN single point, 2 runs (20 atoms): 25 s (108 k-points, light settings) and 32 s (32 k-points, spin-polarised) on 4 vCPUs (AMD EPYC).", "r²SCAN single point, 10 runs: from 13 s (20 atoms, 192 k-points, light settings) to 3.5 min (40 atoms, 96 k-points, spin-polarised, light settings) on 16 vCPUs (AMD EPYC), summing to 9.6 min.", "r²SCAN relaxation (20 atoms, 160 k-points, 4 steps): 23 s on 16 vCPUs (AMD EPYC).", "r²SCAN single point with band energies (20 atoms, 160 k-points, bands at 112 k-points): 30 s on 16 vCPUs (AMD EPYC).", "r²SCAN single point with density of states (20 atoms, 81 k-points, 648-point k-mesh for the density of states): 20 s on 16 vCPUs (AMD EPYC).", "r²SCAN+SOC single point with density of states (20 atoms, 81 k-points, 648-point k-mesh for the density of states): 2.2 min on 16 vCPUs (AMD EPYC).", "Together these used 3.5 vCPU-hours."]}}